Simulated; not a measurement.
{"formula": "Ta4Nb3Zn", "space_group": "P4/mmm", "property": "Bader charges", "method": {"name": "r²SCAN, with Bader's analysis of the density", "program": "our DFT code", "known_error": "In our tests on over 100 crystals, our DFT code's and VASP's mean charges of an element differed by 0.01 e in the median, and by about 0.3 e at most, in perchlorates, where our DFT code's match a calculation with all the electrons."}, "notes": ["Sites are numbered by element in the order of the structure's list, and are given only where an element's atoms differ by 0.05 e or more.", "A Bader charge is not an oxidation state: in a salt it's usually smaller, and in an alloy it also counts how the atoms share the space.", "Our own script averages the atoms' charges, and gives any maximum of the density on a bond between two like atoms of a non-metal or metalloid to those atoms.", "Electrons between the atoms, as in an electride, count as an atom's unless the density has a maximum there.", "The values leave out spin–orbit coupling."], "values": {"mean_charges_e": {"Ta": 0.09, "Nb": 0.12, "Zn": -0.7}, "charges_of_unlike_sites_e": {"Ta1": -0.06, "Ta2": 0.24}, "mean_basin_volumes_Å3": {"Ta": 18.3, "Nb": 17.1, "Zn": 15.4}}, "structure": {"cell": {"a": 3.333, "c": 12.594}, "sites": [["Ta", "2g", 0, 0, 0.1311], ["Ta", "2g", 0, 0, 0.3835], ["Nb", "1c", 0.5, 0.5, 0], ["Nb", "2h", 0.5, 0.5, 0.2591], ["Zn", "1d", 0.5, 0.5, 0.5]], "relaxed_in": "r²SCAN", "starting_structure": "a calculated one from the Alexandria database"}, "ground_state": {"method": "r²SCAN", "program": "our DFT code", "energy_above_hull_meV_per_atom": 54, "magnetic_order": "none"}, "run_times": {"this_property": ["Our DFT code, r²SCAN single point with Bader charges (8 atoms, 676 k-points): 33 s on 4 vCPUs (AMD EPYC)."]}}